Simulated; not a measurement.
{"formula": "Fe3Co", "space_group": "P4/mmm", "property": "vacancy", "of": {"defect": "Fe vacancy", "site": ["Fe", "1a", 0, 0, 0], "charge": 0}, "method": {"name": "r²SCAN supercell, relaxed in a fixed cell", "program": "dft", "known_error": "In 25 pure metals the vacancy's energy was 0.3 eV from the measured one on average and up to 1.1 eV off; no alloy or metallic compound was checked, and of magnetic compounds only two oxides, whose O vacancies were 0.3 and 0.9 eV too high."}, "notes": ["It is in a ferromagnetic supercell of 64 atoms that repeats every 9.8 Å.", "In the compound the chemical potential of Fe is at most its element's, and wherever it is lower, the vacancy costs less by as much.", "An element's sites are numbered in the order in which the structure lists them.", "The remaining notes are on the crystal's structure and ground state.", "r²SCAN puts the magnetic metals Cr, Fe and Co too low in energy beside many of their compounds, so one that has been made can seem unstable, most of all where that element is among its competing phases.", "r²SCAN can give a metal moments that are too large, or that the real one lacks, and can choose the wrong order."], "structure": {"cell": {"a": 4.022, "c": 2.834}, "sites": [["Fe", "1a", 0, 0, 0], ["Fe", "2e", 0, 0.5, 0.5], ["Co", "1c", 0.5, 0.5, 0]], "relaxed_in": "r²SCAN", "starting_structure": "a calculated one from the Materials Project"}, "values": {"formation_energy_with_its_atom_put_in_its_element_eV": 2.02, "the_same_with_no_atom_moved_eV": 2.43, "element_as": "ferromagnetic bcc Fe (space group Im-3m)", "change_of_net_moment_muB": -1.5}, "ground_state": {"method": "r²SCAN", "program": "dft", "energy_above_hull_meV_per_atom": 5, "magnetic_order": "ferromagnetic"}, "notes_on_the_results": {"notes": ["Of the sites that DFT relaxed, the cheapest is Fe1.", "Relaxing moves the nearest atoms: 10 Fe by between 0.10 Å inwards and 0.04 Å outwards; 4 Co by 0.03 Å outwards.", "A learned potential (PET-OMat) gave DFT its first guesses, and found no other low minimum by pushing the atoms around this vacancy. Also relaxed: Fe2, 0.68 eV higher (its largest move is Fe's 0.14 Å). That comparison is only on the relaxation's coarser k-points."]}, "run_times": {"this_property": ["The learned potential PET-OMat, relaxations of a supercell with a vacancy (63 atoms, 2 defect positions): 36 s on 16 vCPUs (AMD EPYC).", "r²SCAN relaxation in a fixed cell, 3 runs (3×3×3 k-mesh, spin-polarised): from 55 s (64 atoms, 4 steps) to 90 s (63 atoms, 5 steps) on 16 vCPUs (AMD EPYC), summing to 3.4 min.", "r²SCAN single point, 3 runs (spin-polarised): from 5 s (4 atoms, 432 k-points) to 3.8 min (63 atoms, 3×3×3 k-mesh) on 4 vCPUs, summing to 4.4 min.", "r²SCAN single point, 2 runs (63 atoms, spin-polarised): 58 s (3×3×3 k-mesh) and 2.8 min (192 k-points) on 16 vCPUs (AMD EPYC).", "Together these used 2.4 vCPU-hours.", "Its runs, timed or not, include those on the perfect crystal, but not any shared ones behind its element's energy."]}}